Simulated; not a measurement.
{"formula": "Ca6Au5Bi", "space_group": "Cmmm", "property": "orbital make-up of the electronic states", "method": {"name": "r²SCAN, with Löwdin's projections of the states", "program": "our DFT code", "known_error": "In our tests on 61 crystals, our DFT code and VASP agreed within 0.05 eV on a centre and 1 point on a share nine times in ten, but another choice of orbitals often changes a share by 10 to 60% of itself, and typically moves a centre by 0.1 eV, or by 0.3 for an early metal's d and 0.7 for a metal's p."}, "notes": ["Our DFT code projects the states on free atoms' orbitals, made orthogonal by Löwdin's method, and our own script averages over energy, so counts and shares are approximate.", "A shell's centre is the mean energy of the middle 80% of its filled states, over all its element's atoms, and its marks are the means around their 10% and 90% points. Its count includes its share of the bonds, so a formally empty shell has one too.", "Energies are from the Fermi level, and states are counted down to −12 eV, or −17 for Bi 6s and Bi 6p. A shell may have gaps between its marks, so its centre is a mean and needn't be a level. Weight in a distant band can pull a mark far out, and the centre too.", "Densities of states are of both spins, and are converged to about 5%, except beside narrow peaks and in dips. Those at the Fermi level are averaged over about 0.1 eV, so beside a steep edge they take in its tail.", "The empty d shell of Ca is projected on for the shares, and not for the counts.", "The d shell of Ca is wide enough to take in part of the neighbours' states, so its weight at the Fermi level can be too high.", "These states are calculated without spin–orbit coupling, which would split Au 5d and Bi 6p."], "caution": "Some of these results are doubtful; see the notes after them.", "values": {"filled_shells": {"Au 5d": {"electrons_per_atom": 9.9, "centre_eV": -4.58, "lower_mark_eV": -5.0, "upper_mark_eV": -4.0}, "Bi 6s": {"electrons_per_atom": 1.8, "centre_eV": -11.06, "lower_mark_eV": -11.1, "upper_mark_eV": -8.7}, "Bi 6p": {"electrons_per_atom": 4.8, "centre_eV": -2.27, "lower_mark_eV": -4.6, "upper_mark_eV": -0.9}}, "states_at_the_fermi_level_per_eV_per_atom": 0.48, "mean_states_per_eV_per_atom_in_ranges_from_the_fermi_level": {"−1.5 to 0 eV": 0.33, "−0.3 to 0 eV": 0.49, "0 to 0.3 eV": 0.43, "0 to 1.5 eV": 0.47}, "shares_at_the_fermi_level_percent": {"Ca 3d": 48, "Bi 6p": 3, "Au 5d": 3, "the rest": 45}, "states_at_the_fermi_level_per_eV_per_atom_of_its_element": {"Ca 3d": 0.46, "Au 5d": 0.037, "Bi 6s": 0.023, "Bi 6p": 0.19}}, "structure": {"cell": {"a": 5.134, "b": 15.578, "c": 7.406}, "sites": [["Ca", "4k", 0, 0, 0.2371], ["Ca", "8n", 0, 0.3298, 0.2427], ["Au", "2b", 0.5, 0, 0], ["Au", "4i", 0, 0.1657, 0], ["Au", "4j", 0, 0.1717, 0.5], ["Bi", "2c", 0.5, 0, 0.5]], "relaxed_in": "r²SCAN", "starting_structure": "a calculated one from the Alexandria database"}, "ground_state": {"method": "r²SCAN", "program": "our DFT code", "energy_above_hull_meV_per_atom": 52, "magnetic_order": "none"}, "notes_on_the_results": {"notes": ["Within 1.5 eV of the Fermi level the density of states, per eV and atom and averaged over about 0.1 eV, is highest (0.56) at +1.05 eV. Within 1.5 eV of the Fermi level it is lowest (0.25) at −0.75 eV.", "The rest of the states lies in shells that aren't named, such as most elements' outer s, or in no orbital, as between the atoms. At the Fermi level it is so large that the named shells are a poor description. Most metals' empty p shells aren't projected on, so their neighbours' counts and shares take in part of that weight."]}, "run_times": {"this_property": ["Our DFT code, r²SCAN single point with density of states, 2 runs (12 atoms, 245 k-points, 1,764-point k-mesh for the density of states): 44 to 61 s each on 16 vCPUs (AMD EPYC).", "Of these, the runs added for the analysis of the shells (methods run: r²SCAN) used 16 vCPU-minutes.", "Of these, the runs added for the analysis of the Fermi level (methods run: r²SCAN) used 12 vCPU-minutes.", "A calculation may also rest on runs that weren't added for it."]}}